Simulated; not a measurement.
{"formula": "ZnGa2SiAs4", "space_group": "I-42m", "property": "spin–orbit splittings at the band edges", "method": {"name": "r²SCAN with spin–orbit coupling", "program": "dft", "known_error": "In our tests on 11 semiconductors with no atom heavier than tellurium, r²SCAN's split-off energies were typically 5% under the measured ones (in Carrier and Wei, arXiv:cond-mat/0403409), while its gaps are usually too narrow, and its spin splittings have had only one test against measurement (Sakano et al., arXiv:1205.3005)."}, "notes": ["The bands, and so the gap, were made self-consistent with spin–orbit coupling, with no atom moved.", "The remaining notes are on the crystal's structure and ground state.", "The gap in r²SCAN is typically 20 to 30% too narrow, by our tests."], "structure": {"cell": {"a": 5.638, "c": 11.122}, "sites": [["Zn", "2a", 0, 0, 0], ["Ga", "4d", 0, 0.5, 0.25], ["Si", "2b", 0, 0, 0.5], ["As", "8i", 0.2435, 0.2435, 0.3781]], "relaxed_in": "r²SCAN", "starting_structure": "a calculated one from the Alexandria database"}, "values": {"r²SCAN_gap_without_the_coupling_eV": 1.28, "r²SCAN_gap_with_the_coupling_eV": 1.2, "valence_top_at": "Γ", "conduction_bottom_at": "Γ", "valence_split_off_energy_eV": 0.3, "valence_spin_splitting_meV": 1, "valence_spin_splitting_coefficient_α_eV_Å": 0.15, "conduction_spin_splitting_meV": 0, "conduction_spin_splitting_coefficient_α_eV_Å": "under 0.05"}, "ground_state": {"method": "r²SCAN", "program": "dft", "energy_above_hull_meV_per_atom": 1, "magnetic_order": "none"}, "notes_on_the_results": {"notes": ["Without the coupling, the valence edge at Γ has three levels within 64 meV. With it, the second pair of levels there lies 43 meV lower than the first, and the third 330 meV lower. That fits one threefold level which the crystal field has split, with a split-off energy of 304 meV, though the levels' orbitals weren't examined.", "Without the coupling, the conduction edge isn't a threefold level that lies clear of the other bands, so it gets no split-off energy.", "Spins at the valence edge: the band's two branches lie 1.2 meV apart. The edge lies 0.004 Å⁻¹ from Γ, where time reversal makes them meet, and under 1 meV higher than the band there. Near Γ they part by 2αk, with a linear coefficient α of 0.15 eV Å across [0 0 1] and next to nothing along it. The spins turn the opposite way to k as k goes round the point, in Dresselhaus's pattern. Their component along any one axis makes up at most 50% of their squared length, with each direction of k weighted by its splitting squared.", "Spins at the conduction edge: the band's two branches lie within 1 meV of each other. Near Γ they have no splitting that is linear in k, or one with a coefficient under 0.05 eV Å."]}, "run_times": {"this_property": ["r²SCAN+SOC single point with band energies (8 atoms, 75 k-points, with a search for the band edges): 52 s on 16 vCPUs (AMD EPYC)."]}}